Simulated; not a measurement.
{"formula": "Ba3Pd3Sn", "space_group": "Cmcm", "property": "orbital make-up of the electronic states", "method": {"name": "r²SCAN, with Löwdin's projections of the states", "program": "our DFT code", "known_error": "In our tests on 61 crystals, our DFT code and VASP agreed within 0.05 eV on a centre and 1 point on a share nine times in ten, but another choice of orbitals often changes a share by 10 to 60% of itself, and typically moves a centre by 0.1 eV, or by 0.3 for an early metal's d and 0.7 for a metal's p."}, "notes": ["Our DFT code projects the states on free atoms' orbitals, made orthogonal by Löwdin's method, and our own script averages over energy, so counts and shares are approximate.", "A shell's centre is the mean energy of the middle 80% of its filled states, over all its element's atoms, and its marks are the means around their 10% and 90% points. Its count includes its share of the bonds, so a formally empty shell has one too.", "Energies are from the Fermi level, and states are counted down to −12 eV, or −17 for Ba 5p, Sn 5s and Sn 5p. A shell may have gaps between its marks, so its centre is a mean and needn't be a level. Weight in a distant band can pull a mark far out, and the centre too.", "Densities of states are of both spins, and are converged to about 5%, except beside narrow peaks and in dips. Those at the Fermi level are averaged over about 0.1 eV, so beside a steep edge they take in its tail.", "The rest of the states lies in shells that aren't named, such as most elements' outer s, or in no orbital, as between the atoms. Most metals' empty p shells aren't projected on, so their neighbours' counts and shares take in part of that weight.", "The empty d shell of Ba is projected on for the shares, and not for the counts.", "The d shell of Ba is wide enough to take in part of the neighbours' states, so its weight at the Fermi level can be too high.", "These states are calculated without spin–orbit coupling, which would split Ba 5p and Sn 5p."], "values": {"filled_shells": {"Ba 5p": {"electrons_per_atom": 6.0, "centre_eV": -13.96, "lower_mark_eV": -14.3, "upper_mark_eV": -13.7}, "Pd 4d": {"electrons_per_atom": 9.6, "centre_eV": -2.66, "lower_mark_eV": -3.5, "upper_mark_eV": -1.7}, "Sn 5s": {"electrons_per_atom": 1.6, "centre_eV": -7.17, "lower_mark_eV": -7.8, "upper_mark_eV": -2.3}, "Sn 5p": {"electrons_per_atom": 3.4, "centre_eV": -2.02, "lower_mark_eV": -4.3, "upper_mark_eV": -0.2}}, "states_at_the_fermi_level_per_eV_per_atom": 0.6, "mean_states_per_eV_per_atom_in_ranges_from_the_fermi_level": {"−1.5 to 0 eV": 0.5, "−0.3 to 0 eV": 0.67, "0 to 0.3 eV": 0.55, "0 to 1.5 eV": 0.65}, "shares_at_the_fermi_level_percent": {"Ba 5d": 42, "Sn 5p": 21, "Pd 4d": 19, "Sn 5s": 1, "the rest": 18}, "states_at_the_fermi_level_per_eV_per_atom_of_its_element": {"Ba 5d": 0.58, "Pd 4d": 0.26, "Sn 5s": 0.046, "Sn 5p": 0.87}}, "structure": {"cell": {"a": 4.619, "b": 11.719, "c": 15.063}, "sites": [["Ba", "4c", 0, 0.0019, 0.25], ["Ba", "8f", 0, 0.2804, 0.6033], ["Pd", "4c", 0, 0.3135, 0.25], ["Pd", "8f", 0, 0.433, 0.087], ["Sn", "4a", 0, 0, 0]], "relaxed_in": "r²SCAN", "starting_structure": "a calculated one from the Alexandria database"}, "ground_state": {"method": "r²SCAN", "program": "our DFT code", "energy_above_hull_meV_per_atom": 65, "magnetic_order": "none"}, "notes_on_the_results": {"notes": ["Within 1.5 eV of the Fermi level the density of states, per eV and atom and averaged over about 0.1 eV, is highest (0.97) at the upper end of that range. Within 1.5 eV of the Fermi level it is lowest (0.27) at −1.40 eV."]}, "run_times": {"this_property": ["Our DFT code, r²SCAN single point with density of states, 2 runs (14 atoms, 192 k-points, 1,125-point k-mesh for the density of states): 49 to 54 s each on 16 vCPUs (AMD EPYC).", "Of these, the runs added for the analysis of the shells (methods run: r²SCAN) used 14 vCPU-minutes.", "Of these, the runs added for the analysis of the Fermi level (methods run: r²SCAN) used 13 vCPU-minutes.", "A calculation may also rest on runs that weren't added for it."]}}